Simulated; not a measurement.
{"subject": "Diffusion of one W adatom on Mo(110) under 3% of biaxial compression", "series": ["Adatoms on Mo(110) under 3% of biaxial compression, in which the adatom changes", "W adatoms on Mo(110), under strain, in which the biaxial strain changes"], "substrate": "The cell has Mo₆₄ and one adatom, in 10.56 × 10.56 Å at 109°, and is 22.2 Å high. It was cut from the bcc crystal (a = 3.143 Å in r²SCAN+rVV10), with close-packed rows along x, and its lowest 32 atoms are held. The clean slab was relaxed in each semilocal method, also from one random shake, which found nothing lower by over 0.02 eV. No other reconstruction was tried, whatever the real face does.", "method": {"r²SCAN+rVV10": "Plane-wave PAW in the DFT code, with a cutoff of 450 eV (the middle of a smooth one), 3 × 3 k-points centred on Γ, Gaussian smearing of 0.15 eV extrapolated to zero, and a dipole correction. Sites and saddles were run without spin, unless a test of each found a lower magnetic state. Each site and saddle is converged to 0.03 eV/Å on DFT's own forces, and each saddle's DFT curvature along its path is negative or nearly zero, unless a doubt says otherwise. Forces had an SCF tolerance of 1e-6 eV an atom, which is looser than the default. Each energy had the default, and the program's search for lower electronic states.", "PBEsol": "Converged in the same way at its own lattice constant (-0.4%), with a cutoff of 420 eV. Its points began at r²SCAN+rVV10's, and it had no search of its own for other sites or paths.", "RPBE": "Converged in the same way at its own lattice constant (+1.0%), with a cutoff of 420 eV. Its points began at r²SCAN+rVV10's, and it had no search of its own for other sites or paths.", "search": "The learned potential PET-MAD-S v1.6.0 and then PET-OMat-S v1.0.0, corrected to this case's 10 r²SCAN+rVV10 points, proposed the structures. From 6 unlike places it found 1 site and traced 2 paths between sites, and 2 exchanges with one surface atom, of which DFT followed the lowest if it came within about 0.6 eV of the hops. Every energy here is DFT's, but which sites a saddle joins, and the stability of each point in other directions, rest on that corrected potential. An exchange that DFT didn't follow can still end far below the adatom's lowest site.", "left_out": "The energies have no zero-point or thermal part, and no spin–orbit coupling. The cell is neutral, and the surface has no defects but those named."}, "known_errors": ["No measurement on a strained, capped, alloyed or partly covered metal was compared. Against 87 measured barriers on flat faces, mostly of metals, r²SCAN+rVV10's median error is 26% (0.08 eV), more often too high than too low, which misses our mark of 20%. Between cases that share an adatom or a substrate and differ by over 0.1 eV, it has the right order in 169 of 186 pairs, with a mean error of 47% of the mean difference. The measurements have errors too, and those of different laboratories sometimes differ severalfold. On the 67 that all three have, the median errors are 25% in r²SCAN+rVV10, 26% in PBEsol and 19% in RPBE.", "Against 26 measured adsorption energies of metal atoms, nearly all on metals, r²SCAN+rVV10's median error is 26% (0.53 eV; always guessing the measured median gives 15%), and it binds too strongly in 21. That misses our mark of 10%.", "A harder search from other starts, begun on another potential, was made for 24 random cases of this sort. It changed none of 31 barriers by over 0.03 eV, and 2 more had a value in only one of the searches. Rearranged structures are only met by chance, and it met one over 0.1 eV below the usual search's lowest in 1 of those cases. In one its lowest site was 1.6 eV (20%) higher.", "In 15 random cases on flat metals, two more layers with a finer k-mesh and more vacuum changed barriers by a mean of 0.01 eV (2% of their mean size) and at most 0.03 eV, and adsorption energies by a mean of 0.04 eV (1% or less of their mean size) and at most 0.14 eV. In 1 case the larger cell gave no barrier. In one more the two cells' lowest sites were unlike structures, 2.8 eV apart.", "In 11 random cases on flat metals, a wider cell changed barriers by a mean of 0.01 eV (3% of their mean size) and at most 0.07 eV, and adsorption energies by a mean of 0.04 eV (1% of their mean size) and at most 0.11 eV. In one more the two cells' lowest sites were unlike structures, 1.1 eV apart."], "meanings": "An adsorption energy is from the clean slab and the free atom, and is negative where the atom binds. A barrier for hopping is the highest saddle on the lowest route that was found from the adatom's lowest site to a copy of it, less that site's energy. A structure counts as rearranged, and not as a site, if an atom of the slab has left its place, or if the adatom lies over 2 Å below where it would touch the slab from above (by covalent radii).", "energies_eV": {"barrier for hopping, in the easiest direction": {"r²SCAN+rVV10": 0.703, "PBEsol": 0.699, "RPBE": 0.668}, "adsorption energy": {"r²SCAN+rVV10": -6.364, "PBEsol": -7.221, "RPBE": -5.98}}, "agreement_between_methods": ["The barrier for hopping spans 0.035 eV among these 3 methods, or 5% of their mean size.", "The adsorption energy spans 1.241 eV among these 3 methods, or 19% of their mean size.", "They agree on the sign of each energy that more than one of them gives."], "rates_per_second": {"about": "At 25, 100, 250 and 400 °C, for crossing one copy of that saddle from the site that its barrier counts from, by transition-state theory with no tunnelling or recrossing. Every method takes r²SCAN+rVV10's prefactors, which treat the adatom alone, on a held slab, as a quantum harmonic oscillator. The prefactors haven't been checked against measurements, and an error of 0.1 eV in a barrier changes a rate 49-fold at 25 °C and 5.6-fold at 400 °C.", "hopping, in the easiest direction": {"prefactor": "1.7e12, 1.7e12, 1.7e12, 1.7e12 (from vibrations of 1.6, 3.2 and 5.6 THz at the site, and 3.1 and 5.7 THz across the saddle)", "r²SCAN+rVV10": "2.2e0, 5.4e2, 2.9e5, 9.2e6", "PBEsol": "2.6e0, 6.2e2, 3.1e5, 9.9e6", "RPBE": "8.7e0, 1.6e3, 6.2e5, 1.7e7", "fastest_over_slowest": "3.9, 3, 2.2, 1.8"}}, "routes_in_r²SCAN+rVV10": {"barrier for hopping, in the easiest direction": "Routes of this height span the whole plane. On the corrected potential one of them has 1 move, of 2.6 Å, and advances by (2.6, 0.0) Å."}, "sites_and_saddles_in_r²SCAN+rVV10": {"lowest site": {"place": "a long bridge (the lattice's own site)", "nearest_neighbours_A": "2 Mo at 2.41, 2 Mo at 2.72", "height_over_the_clean_slab's_outermost_atom_A": 1.86, "most_displaced_atom_of_the_slab": "Mo, by 0.15 Å", "adatom's_Bader_charge_e": -0.17, "adatom's_Hirshfeld_moment_muB": 0.0, "change_in_the_work_function_eV": -0.52, "atoms_around_the_adatom_A": "W 0.00 0.00 0.00; Mo -0.90 -1.27 -1.85; Mo 0.90 1.27 -1.85; Mo 1.73 -1.22 -1.72; Mo -1.73 1.22 -1.72; Mo 0.00 0.00 -4.07; Mo 0.03 -3.75 -1.84; Mo 3.55 1.22 -1.85; Mo -3.55 -1.22 -1.85; Mo -0.04 3.75 -1.85"}, "saddle of the hop": {"energy_over_the_lowest_site_eV": 0.703, "place": "a short bridge", "nearest_neighbours_A": "2 Mo at 2.35", "height_over_the_clean_slab's_outermost_atom_A": 1.86, "most_displaced_atom_of_the_slab": "Mo, by 0.13 Å", "adatom's_Bader_charge_e": -0.15, "adatom's_Hirshfeld_moment_muB": 0.0, "change_in_the_work_function_eV": -0.46, "adatom's_rough_share_of_the_motion_along_the_path": 0.94, "atoms_around_the_adatom_A": "W 0.00 0.00 0.00; Mo -0.46 1.34 -1.88; Mo 0.46 -1.34 -1.88; Mo -2.15 -1.20 -1.76; Mo 2.15 1.20 -1.76; Mo -3.10 1.27 -1.81; Mo 3.10 -1.27 -1.81"}}, "clean_surface": {"work_function_eV": {"r²SCAN+rVV10": 4.89, "PBEsol": 4.84, "RPBE": 4.56}, "top_layer's_d_band_centre_from_the_Fermi_level_eV": {"r²SCAN+rVV10": {"Mo": -0.26}}}, "free_atom": {"moment_muB": {"r²SCAN+rVV10": 6.0, "PBEsol": 6.0, "RPBE": 6.0}, "note": "Each is that method's lowest state, while the real atom has 4 unpaired electrons (by ASE's table)."}, "run_times": ["r²SCAN+rVV10 relaxation of a bulk metal in the DFT code (1 atoms): 9 s on 8 vCPUs (AMD EPYC).", "r²SCAN+rVV10 relaxation of a clean slab (64 atoms): 352 s on 16 vCPUs (AMD EPYC).", "search for sites and paths on the learned potential PET-MAD-S v1.6.0 (65 atoms): 179 s on 8 vCPUs (AMD EPYC).", "r²SCAN+rVV10 single points that steer the search in the DFT code, 3 runs (65 atoms): 32 to 315 s each on 16 vCPUs (AMD EPYC, Intel Xeon).", "search for sites and paths on the learned potential PET-OMat-S v1.0.0, corrected to the DFT points so far, 3 runs (65 atoms): 64 to 183 s each on 8 vCPUs (AMD EPYC, Intel Xeon).", "r²SCAN+rVV10 points that settle a minimum, and its search for lower states, in the DFT code (65 atoms): 772 s on 16 vCPUs (AMD EPYC).", "r²SCAN+rVV10 points that settle a saddle, and its search for lower states, in the DFT code (65 atoms): 1,156 s on 16 vCPUs (Intel Xeon).", "r²SCAN+rVV10 single point of a clean slab, with the search for lower states, in the DFT code (64 atoms): 392 s on 16 vCPUs (AMD EPYC).", "r²SCAN+rVV10 states of a free atom in the DFT code (1 atoms): 31 s on 8 vCPUs (AMD EPYC).", "r²SCAN+rVV10 single points for the adatom's vibrations in the DFT code, 2 runs (65 atoms): 252 to 369 s each on 16 vCPUs (AMD EPYC 9755, Intel Xeon).", "PBEsol relaxation of a bulk metal in the DFT code (1 atoms): 7 s on 8 vCPUs (AMD EPYC).", "PBEsol relaxation of a clean slab, 2 runs (64 atoms): 20 to 343 s each on 16 vCPUs (AMD EPYC).", "PBEsol single point of a clean slab, with the search for lower states, in the DFT code (64 atoms): 270 s on 16 vCPUs (AMD EPYC).", "PBEsol states of a free atom in the DFT code (1 atoms): 13 s on 8 vCPUs (AMD EPYC).", "PBEsol points that settle a minimum, and its search for lower states, in the DFT code (65 atoms): 282 s on 16 vCPUs (Intel Xeon).", "PBEsol points that settle a saddle, and its search for lower states, in the DFT code (65 atoms): 292 s on 16 vCPUs (AMD EPYC).", "RPBE relaxation of a bulk metal in the DFT code (1 atoms): 7 s on 8 vCPUs (AMD EPYC).", "RPBE relaxation of a clean slab, 2 runs (64 atoms): 24 to 250 s each on 16 vCPUs (AMD EPYC).", "RPBE single point of a clean slab, with the search for lower states, in the DFT code (64 atoms): 292 s on 16 vCPUs (AMD EPYC).", "RPBE states of a free atom in the DFT code (1 atoms): 13 s on 8 vCPUs (AMD EPYC).", "RPBE points that settle a minimum, and its search for lower states, in the DFT code (65 atoms): 225 s on 16 vCPUs (Intel Xeon).", "RPBE points that settle a saddle, and its search for lower states, in the DFT code (65 atoms): 281 s on 16 vCPUs (AMD EPYC)."]}